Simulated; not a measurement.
{"material": "amorphous La₃₇Ti₃₂Zr₃₁ oxide", "family": "amorphous high-κ oxides", "design": {"base": "Zr", "second": "La", "second_percent": 37, "third": "Ti", "third_percent": 32, "fourth": null, "fourth_percent": 0, "nitrogen": 0}, "nominal_atomic_percent": {"La": 13.14, "O": 64.48, "Ti": 11.37, "Zr": 11.01}, "method": "One cell of this glass, which learned potentials quenched from the melt and DFT then relaxed. One cell's values scatter about the glass's. Springs kept the hot anions from pairing. So fast a quench leaves more disorder than a real glass has, and the composition may really crystallise or unmix. VASP then calculated the cells in r²SCAN+rVV10 at one k-point, without spin. A cell counts as relaxed if no force is over 0.15 eV/Å. A learned potential proposes how the ions follow a strain or a field, and directions in which it slides are pinned. That can leave one cell's modulus a fifth too high. The moduli are Voigt's averages, an upper bound. Neighbours are counted within 1.32 times the cation's usual distance to its three nearest anions, and their means are over the cations. The mean bond length averages each kind of bond's median. The formation energy is from the elements' crystals and molecules, whose runs had their own cutoff and k-meshes, with no correction. The electrons' responses are plain r²SCAN's. The spectrum is of independent electrons on a finer mesh, with the empty bands raised by HSE06's shift. Tauc's line is fitted where α is 30,000 to 200,000 per cm, and no gap is given where it ends well below the cells' lowest transitions. The index is at 633 nm, from ε∞ in a finite field, with that spectrum's dispersion.", "check_against_measurements": {"summary": "Against measurements on dense films and bulk glasses of oxides and oxynitrides, this method's mean error, and its root-mean-square error in a change, were: density 1% low and 5% (45 cases); Young's modulus 18% low and 21% (29 cases); index 1% high and 3% (34 cases); dielectric constant κ 3% low and 37% (76 cases); Tauc gap 13% low and 23% (31 cases, and 1 with no value). Over amorphous materials of all sorts, they were 1% high and 2% for 50 bond lengths, and 1% high and 13% for 53 coordination numbers. No formation energy or thermal conductivity was compared.", "properties": {"density": {"bar": "met", "least_change_taken_as_resolved": "12%"}, "Young's modulus": {"bar": "missed, with an error in a change of 21% (23% among films), against a bar of 11% and 64% for predicting no change", "least_change_taken_as_resolved": "26%"}, "refractive index": {"bar": "missed, with an error in a change of 4.1% among films, against a bar of 3.5% and 19% for predicting no change", "least_change_taken_as_resolved": "7%"}, "dielectric constant κ": {"bar": "missed, with an error in a change of 37% (45% among films), against a bar of 15% and 90% for predicting no change", "least_change_taken_as_resolved": "57%"}, "Tauc gap": {"bar": "missed, with an error in a change of 23%, against a bar of 9% and 39% for predicting no change", "least_change_taken_as_resolved": "26%"}, "mean bond length": {"bar": "missed, with an error in a change of 2.7% among films, against a bar of 2% and 22% for predicting no change", "least_change_taken_as_resolved": "4%"}, "mean coordination number": {"bar": "missed, with an error in a change of 13% (15% among films), against a bar of 10% and 69% for predicting no change", "least_change_taken_as_resolved": "17%"}}}, "known_limit": "In the comparison with measurements, five of nine films with much La or Zr had a calculated κ of 1.6 to 1.8 times the measured one, though two of LaLuO₃ had a third too little. So a rise in κ that comes from adding either may not be real.", "atoms_in_the_cell": {"La": 14, "O": 65, "Ti": 11, "Zr": 11}, "density_g_per_cm3": 5.324, "youngs_modulus_gpa": 100.728, "mean_coordination": 6.361, "mean_bond_length_angstrom": 2.228, "formation_energy_ev_per_atom": -3.63, "static_dielectric_constant": 21.353, "refractive_index": 2.141, "tauc_gap_ev": 4.717, "bulk_modulus_gpa": 98.85, "shear_modulus_gpa": 37.863, "electronic_dielectric_constant": 4.414, "hse06_gap_between_levels_at_gamma_ev": 4.425, "failures": [], "structure_from_the_learned_potential": {"cubic_cell_side_angstrom": 11.236, "positions_angstrom": {"La": [[3.51, 3.35, 4.498], [10.298, 9.529, 5.903], [5.544, 1.274, 1.537], [1.242, 5.418, 9.54], [9.075, 2.554, 1.096], [2.618, 6.977, 5.711], [6.187, 9.584, 10.839], [9.353, 8.405, 9.319], [9.242, 6.202, 0.972], [5.26, 7.527, 2.95], [7.066, 6.859, 6.343], [5.609, 4.847, 10.943], [10.758, 2.036, 8.036], [8.896, 9.894, 1.753]], "O": [[6.389, 4.748, 7.558], [5.4, 7.356, 10.459], [3.193, 1.329, 5.858], [3.528, 5.917, 3.823], [5.272, 2.908, 6.196], [10.367, 6.47, 10.086], [7.779, 10.599, 9.159], [5.471, 0.82, 10.173], [3.911, 2.69, 0.383], [8.311, 3.108, 8.792], [6.531, 1.242, 7.767], [10.059, 2.497, 3.31], [6.481, 5.822, 4.228], [4.263, 2.766, 8.536], [11.206, 9.028, 8.033], [4.377, 5.862, 1.38], [2.723, 9.344, 6.638], [1.216, 9.967, 1.406], [1.574, 11.175, 10.104], [7.622, 0.307, 0.419], [1.803, 10.826, 3.796], [3.797, 10.973, 0.289], [5.462, 3.227, 3.024], [1.841, 2.823, 10.056], [9.801, 7.845, 2.627], [5.25, 10.966, 6.134], [10.492, 5.2, 2.882], [2.731, 8.692, 9.692], [8.286, 8.799, 7.159], [7.743, 5.6, 10.296], [10.063, 1.295, 10.212], [6.434, 9.604, 2.283], [8.106, 8.362, 0.178], [10.865, 4.322, 8.323], [10.31, 0.502, 1.582], [6.209, 8.616, 4.901], [7.717, 3.231, 4.911], [1.199, 1.748, 1.259], [2.483, 3.902, 2.474], [8.951, 1.68, 6.637], [3.872, 5.45, 9.194], [9.895, 4.136, 10.96], [8.95, 5.994, 7.739], [1.057, 6.501, 7.436], [10.303, 11.231, 4.219], [3.309, 8.538, 1.428], [0.719, 8.446, 4.406], [0.566, 0.177, 7.107], [1.807, 5.068, 0.47], [9.855, 7.056, 5.318], [7.786, 4.532, 2.015], [10.323, 3.807, 5.726], [3.408, 8.769, 4.018], [1.179, 2.532, 4.237], [10.364, 9.886, 10.921], [4.629, 0.167, 3.619], [3.438, 0.277, 8.261], [0.774, 5.523, 4.862], [5.653, 9.058, 8.369], [4.683, 6.696, 7.067], [3.146, 4.601, 6.465], [6.909, 2.796, 0.025], [7.936, 10.814, 5.486], [1.374, 7.078, 2.481], [7.506, 0.836, 3.199]], "Ti": [[1.897, 8.899, 2.888], [2.722, 5.694, 2.123], [9.114, 4.853, 9.396], [4.48, 4.547, 7.627], [11.156, 3.923, 4.153], [6.88, 4.21, 3.532], [2.153, 3.215, 0.662], [11.173, 0.182, 11.153], [2.599, 9.645, 0.188], [10.93, 6.914, 3.718], [4.54, 1.389, 7.12]], "Zr": [[3.33, 10.645, 5.115], [8.847, 1.373, 4.638], [3.405, 1.334, 9.974], [1.642, 10.133, 8.176], [4.319, 7.59, 8.887], [7.27, 2.988, 6.944], [6.917, 10.303, 7.349], [10.686, 5.636, 6.659], [7.356, 1.347, 9.84], [6.359, 10.503, 4.154], [0.506, 0.979, 3.079]]}}, "structure_relaxed_by_dft": {"cubic_cell_side_angstrom": 11.209, "positions_angstrom": {"La": [[3.507, 3.346, 4.477], [10.294, 9.504, 5.881], [5.54, 1.265, 1.533], [1.263, 5.378, 9.493], [9.055, 2.556, 1.086], [2.611, 6.958, 5.7], [6.161, 9.543, 10.819], [9.332, 8.382, 9.291], [9.241, 6.192, 0.967], [5.235, 7.512, 2.957], [7.084, 6.842, 6.316], [5.582, 4.827, 10.911], [10.739, 2.017, 8.019], [8.867, 9.88, 1.763]], "O": [[6.398, 4.74, 7.572], [5.364, 7.338, 10.43], [3.189, 1.35, 5.858], [3.517, 5.908, 3.811], [5.266, 2.937, 6.192], [10.347, 6.443, 10.059], [7.763, 10.565, 9.129], [5.45, 0.816, 10.146], [3.884, 2.697, 0.402], [8.307, 3.094, 8.772], [6.507, 1.248, 7.748], [10.056, 2.479, 3.294], [6.462, 5.813, 4.228], [4.243, 2.766, 8.53], [11.174, 9.016, 8.01], [4.391, 5.84, 1.398], [2.737, 9.295, 6.656], [1.215, 9.97, 1.428], [1.58, 11.147, 10.091], [7.607, 0.306, 0.419], [1.782, 10.772, 3.817], [3.799, 10.93, 0.301], [5.436, 3.238, 3.0], [1.815, 2.826, 10.033], [9.765, 7.84, 2.643], [5.228, 10.942, 6.117], [10.482, 5.187, 2.861], [2.712, 8.666, 9.679], [8.279, 8.781, 7.128], [7.73, 5.571, 10.288], [10.018, 1.27, 10.175], [6.382, 9.598, 2.262], [8.077, 8.326, 0.199], [10.851, 4.293, 8.278], [10.279, 0.507, 1.56], [6.216, 8.609, 4.893], [7.69, 3.214, 4.881], [1.195, 1.734, 1.251], [2.376, 3.931, 2.486], [8.938, 1.652, 6.621], [3.85, 5.439, 9.165], [9.909, 4.12, 10.926], [8.935, 5.975, 7.727], [1.05, 6.494, 7.417], [10.259, 11.168, 4.165], [3.283, 8.504, 1.442], [0.727, 8.403, 4.425], [0.601, 0.172, 7.07], [1.847, 5.09, 0.445], [9.809, 7.025, 5.301], [7.769, 4.537, 1.999], [10.283, 3.789, 5.683], [3.416, 8.765, 4.026], [1.193, 2.493, 4.233], [10.357, 9.835, 10.897], [4.589, 0.208, 3.618], [3.44, 0.281, 8.243], [0.774, 5.508, 4.856], [5.641, 9.015, 8.33], [4.68, 6.634, 7.037], [3.112, 4.578, 6.442], [6.887, 2.786, 0.018], [7.901, 10.8, 5.457], [1.357, 7.078, 2.484], [7.478, 0.837, 3.176]], "Ti": [[1.901, 8.897, 2.9], [2.707, 5.707, 2.114], [9.097, 4.84, 9.377], [4.481, 4.565, 7.578], [11.162, 3.906, 4.124], [6.859, 4.21, 3.514], [2.13, 3.225, 0.661], [11.138, 0.176, 11.123], [2.585, 9.623, 0.199], [10.896, 6.892, 3.712], [4.532, 1.411, 7.119]], "Zr": [[3.309, 10.633, 5.142], [8.827, 1.363, 4.615], [3.398, 1.342, 9.955], [1.648, 10.099, 8.176], [4.295, 7.569, 8.847], [7.264, 2.99, 6.921], [6.894, 10.275, 7.317], [10.664, 5.606, 6.628], [7.347, 1.336, 9.809], [6.314, 10.496, 4.141], [0.512, 0.96, 3.06]]}}, "run_times": ["melt and quench on the learned potential PET-MAD-S 1.6 (with VASP's single points, to correct its pressure), 5 runs (96 to 101 atoms): 6,958 to 16,241 s each on 4 vCPUs (AMD EPYC, Intel Xeon).", "r²SCAN+rVV10 relaxation in VASP, 6 runs (96 to 104 atoms): 501 to 1,506 s each on 16 vCPUs (AMD EPYC, Intel Xeon).", "r²SCAN response to a field in VASP, 4 runs (96 to 101 atoms): 1,598 to 4,299 s each on 16 vCPUs (AMD EPYC, Intel Xeon).", "r²SCAN+rVV10 force constants in VASP, 4 runs (96 to 101 atoms): 856 to 1,451 s each on 16 vCPUs (AMD EPYC, Intel Xeon).", "r²SCAN+rVV10 elastic constants in VASP, 6 runs (96 to 104 atoms): 1,301 to 3,668 s each on 16 vCPUs (AMD EPYC, Intel Xeon).", "HSE06 levels in VASP, 4 runs (96 to 101 atoms): 364 to 692 s each on 16 vCPUs (AMD EPYC).", "r²SCAN optical spectrum in VASP, 4 runs (96 to 101 atoms): 803 to 1,311 s each on 16 vCPUs (AMD EPYC, Intel Xeon).", "melt and quench on the learned potential PET-MAD-S 1.6 (104 atoms): 4,754 s on 4 vCPUs (Intel Xeon)."]}